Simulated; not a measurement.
{"formula": "Rb3Pr2YSe6", "space_group": "C2/m", "property": "band gap", "method": {"name": "HSE06, without phonons or spin–orbit coupling", "program": "our DFT code", "known_error": "In our tests on six semiconductors with 4f electrons in the core, HSE06's gap was narrower than the measured one, mostly an edge of absorption, by 0.35 eV on average and by up to 0.6."}, "notes": ["HSE06's band edges were sought on its k-mesh, at points where the ground state's bands lie at or near their edges, and where its own levels pointed to a narrower gap. So a place that symmetry doesn't fix is usually taken from those bands, and is only rough.", "Real 4f levels can lie within the gap, and absorb light below it.", "Coordinates of k are in the reciprocal axes of the conventional cell.", "The remaining notes are on the crystal's structure and ground state.", "Pr is calculated as trivalent, with its 4f electrons held in the core, so their moment and levels are left out. Its PAW file is pslibrary's, regenerated with an added f projector that was set by agreement with VASP."], "values": {"band_gap_eV": 2.68, "gap_type": "indirect", "valence_top_at": "Γ", "conduction_bottom_at": "zone-boundary point k = (0, 1, 0)", "least_direct_gap_eV": 3.08, "least_direct_gap_at": "near k = (0.5, 0.39, −0.47)"}, "structure": {"cell": {"a": 7.474, "b": 12.945, "c": 8.294, "beta": 107.5}, "sites": [["Rb", "2a", 0, 0, 0], ["Rb", "4g", 0, 0.3312, 0], ["Pr", "4h", 0, 0.1664, 0.5], ["Y", "2d", 0, 0.5, 0.5], ["Se", "4i", 0.244, 0, 0.7031], ["Se", "8j", 0.2293, 0.3381, 0.7023]], "relaxed_in": "r²SCAN+rVV10", "starting_structure": "a calculated one from the Alexandria database"}, "ground_state": {"method": "r²SCAN+rVV10", "program": "our DFT code", "energy_above_hull_meV_per_atom": 4, "band_gap_eV": 2.2, "magnetic_order_without_4f_moments": "none"}, "run_times": {"this_property": ["Our DFT code, HSE06 single point with band energies (12 atoms, 3×3×3 k-mesh, bands at 6 k-points): 3.3 min on 16 vCPUs (Intel Xeon)."]}}